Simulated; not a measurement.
{"material": "Rh(111) on TaN(10−11) (ε-TaN structure)", "family": "metal films on ceramics with which they would react", "design": {"metal": "Rh(111)", "substrate": "epsilon-TaN(10-11)"}, "interface": "Rh(111) on TaN(10−11) (ε-TaN structure)", "metal_structure": "fcc", "model": "A clean film on a clean face, at 0 K. It is strained to a common cell with at least six of its atoms to a layer, and never to a smaller one or a multiple of that, even where the two lattices match, so it usually meets the face at many different sites. The work of adhesion is the work to part them, or twice the metal's surface energy if that is less. The contact angle follows from it by the Young–Dupré equation.", "method": "r²SCAN+rVV10 with PAW at 450 eV, in the DFT code. The learned potential PET-MAD searched for the face's reconstruction and the film's placing, and DFT relaxed the lowest that it found, with the ceramic's lower half held and the film's outer layers rigid. There is no dipole correction. Each material's crystal and surface energy, and an insulator's band edges, were calculated once beforehand, and aren't among this design's timed runs.", "check_against_measurements": {"summary": "This method failed its check. On 45 pairs that would react, changes in the work of adhesion were 1.3 J/m² from those of liquid drops, mostly read at second hand, where 0.45 was allowed and predicting none gives 0.94. Under half of the large changes had the right sign. The drops' works were divided by 0.78, for temperature. A real drop lies on the products of its reaction, while this film lies on the unreacted crystal. The angle was not scored, and the height and any barrier are unchecked.", "properties": {}}, "work_of_adhesion_J_per_m2": 4.03, "work_to_part_J_per_m2": 4.03, "work_to_part_before_sides_relax_J_per_m2": 4.71, "work_to_part_by_PET_MAD_J_per_m2": 3.17, "contact_angle_degrees": 59, "metal_surface_energy_J_per_m2": 2.67, "ceramic_surface_energy_mean_of_both_faces_J_per_m2": 2.94, "first_layer_above_highest_ceramic_atom_angstrom": 1.68, "first_layer_to_nearest_ceramic_atom": {"Rh–N": {"least_angstrom": 1.99, "mean_angstrom": 2.65}, "Rh–Ta": {"least_angstrom": 2.47, "mean_angstrom": 2.72}}, "in_the_top_angstrom_of_a_cell_of_the_bare_face": "2 N and 2 Ta", "area_angstrom2": 83.3, "film_principal_strains": [0.0205, -0.0618], "angle_as_laid_between_film_shortest_in_plane_bond_and_face_shortest_repeat_degrees": 0.0, "k_mesh": [5, 2, 1], "crystals": ["TaN is indexed in P-62m, with a = 5.189 Å, c = 2.904 Å, as DFT relaxed it. It started from the Crystallography Open Database's entry 2106407, which PET-MAD relaxed first."], "structure_relaxed_by_PET_MAD": {"cell_angstrom": [[-2.264, 4.669, 0.0], [-15.575, -4.669, 0.0], [0.0, 0.0, 28.466]], "elements": ["N", "N", "N", "Ta", "Ta", "Ta", "Ta", "Ta", "Ta", "N", "N", "N", "Ta", "Ta", "Ta", "N", "N", "N", "N", "N", "N", "Ta", "Ta", "Ta", "Ta", "Ta", "Ta", "N", "N", "N", "Ta", "Ta", "Ta", "N", "N", "N", "N", "N", "N", "Ta", "Ta", "Ta", "Ta", "Ta", "Ta", "N", "N", "N", "Ta", "Ta", "Ta", "N", "N", "N", "N", "N", "N", "Ta", "Ta", "Ta", "Ta", "Ta", "Ta", "N", "N", "N", "Ta", "Ta", "Ta", "N", "N", "N", "Rh", "Rh", "Rh", "Rh", "Rh", "Rh", "Rh", "Rh", "Rh", "Rh", "Rh", "Rh", "Rh", "Rh", "Rh", "Rh", "Rh", "Rh", "Rh", "Rh", "Rh", "Rh", "Rh", "Rh", "Rh", "Rh", "Rh", "Rh", "Rh", "Rh", "Rh", "Rh", "Rh", "Rh", "Rh", "Rh", "Rh", "Rh", "Rh", "Rh", "Rh", "Rh", "Rh", "Rh", "Rh", "Rh", "Rh", "Rh", "Rh", "Rh", "Rh", "Rh", "Rh", "Rh", "Rh", "Rh"], "positions_angstrom": [[-6.091, 1.719, 5.5], [-12.038, 1.719, 5.5], [-15.72, -2.95, 5.5], [-2.03, 1.857, 6.058], [-7.976, 1.857, 6.058], [-11.659, -2.812, 6.058], [-5.187, 3.248, 6.386], [-8.869, -1.421, 6.386], [-14.816, -1.421, 6.386], [-3.667, 0.445, 6.328], [-9.614, 0.445, 6.328], [-15.56, 0.445, 6.328], [-5.731, 0.069, 6.712], [-11.678, 0.069, 6.712], [-15.36, -4.6, 6.712], [-3.363, 3.021, 7.314], [-7.045, -1.648, 7.314], [-12.992, -1.648, 7.314], [-1.449, 1.048, 7.854], [-7.396, 1.048, 7.854], [-13.342, 1.048, 7.854], [-3.547, 1.164, 8.384], [-9.494, 1.164, 8.384], [-13.176, -3.505, 8.384], [-6.516, 2.621, 8.793], [-10.199, -2.048, 8.793], [-16.145, -2.048, 8.793], [-5.149, -0.227, 8.791], [-11.096, -0.227, 8.791], [-17.042, -0.227, 8.791], [-3.542, 4.046, 9.193], [-7.224, -0.623, 9.193], [-13.171, -0.623, 9.193], [-4.741, 2.336, 9.752], [-8.424, -2.334, 9.752], [-14.37, -2.334, 9.752], [-2.866, 0.384, 10.28], [-8.815, 0.383, 10.293], [-14.756, 0.377, 10.298], [-4.958, 0.475, 10.849], [-10.906, 0.485, 10.867], [-14.584, -4.186, 10.86], [-1.976, 1.924, 11.241], [-7.917, 1.916, 11.249], [-11.612, -2.748, 11.27], [-2.858, 3.739, 11.24], [-6.545, -0.943, 11.243], [-12.488, -0.931, 11.272], [-4.978, 3.364, 11.609], [-8.654, -1.3, 11.641], [-14.591, -1.299, 11.666], [-6.15, 1.641, 12.186], [-12.116, 1.652, 12.212], [-15.792, -3.012, 12.213], [-4.288, -0.29, 12.774], [-10.206, -0.23, 12.825], [-16.176, -0.287, 12.775], [-2.758, 4.42, 13.313], [-6.409, -0.276, 13.3], [-12.35, -0.247, 13.341], [-3.44, 1.324, 13.771], [-9.273, 1.324, 13.818], [-12.997, -3.386, 13.795], [-4.322, 3.085, 13.551], [-7.984, -1.619, 13.611], [-13.937, -1.605, 13.688], [-6.353, 2.706, 14.111], [-10.026, -1.958, 14.11], [-16.107, -1.967, 14.109], [-1.61, 1.01, 14.451], [-7.403, 1.006, 14.477], [-13.386, 1.015, 14.578], [-20.721, 3.2, 16.067], [-19.62, 0.838, 16.444], [-21.047, -1.392, 16.461], [-22.262, 0.912, 16.059], [-23.668, -1.337, 16.108], [-24.837, 0.947, 16.425], [-26.258, -1.33, 16.396], [-29.922, 1.154, 16.286], [-27.417, 0.984, 16.261], [-28.871, -1.171, 16.329], [-30.146, -3.894, 16.355], [-31.32, -1.606, 15.838], [-17.066, 0.748, 15.791], [-18.171, 3.128, 16.581], [-19.637, 4.156, 18.481], [-18.522, 1.767, 18.697], [-19.903, -0.515, 18.671], [-21.064, 1.82, 18.477], [-22.464, -0.518, 18.517], [-23.598, 1.799, 18.626], [-25.005, -0.5, 18.628], [-26.454, -2.869, 18.566], [-26.156, 1.846, 18.543], [-27.571, -0.522, 18.578], [-29.017, -2.811, 18.574], [-30.154, -0.49, 18.592], [-31.582, -2.773, 18.285], [-32.673, -0.434, 18.673], [-16.09, 0.295, 20.778], [-17.222, 2.629, 20.778], [-18.639, 0.295, 20.778], [-19.771, 2.629, 20.778], [-21.187, 0.295, 20.778], [-22.319, 2.629, 20.778], [-23.736, 0.295, 20.778], [-25.152, -2.04, 20.778], [-24.868, 2.629, 20.778], [-26.284, 0.295, 20.778], [-27.701, -2.04, 20.778], [-28.833, 0.295, 20.778], [-30.249, -2.04, 20.778], [-31.381, 0.295, 20.778], [-20.998, 3.407, 22.966], [-19.866, 1.073, 22.966], [-21.282, -1.262, 22.966], [-22.414, 1.073, 22.966], [-23.831, -1.262, 22.966], [-24.963, 1.073, 22.966], [-26.379, -1.262, 22.966], [-30.06, 1.073, 22.966], [-27.511, 1.073, 22.966], [-28.928, -1.262, 22.966], [-30.344, -3.596, 22.966], [-31.476, -1.262, 22.966], [-17.317, 1.073, 22.966], [-18.449, 3.407, 22.966]]}, "structure_relaxed_by_DFT": {"cell_angstrom": [[-2.264, 4.669, 0.0], [-15.575, -4.669, 0.0], [0.0, 0.0, 28.466]], "elements": ["N", "N", "N", "Ta", "Ta", "Ta", "Ta", "Ta", "Ta", "N", "N", "N", "Ta", "Ta", "Ta", "N", "N", "N", "N", "N", "N", "Ta", "Ta", "Ta", "Ta", "Ta", "Ta", "N", "N", "N", "Ta", "Ta", "Ta", "N", "N", "N", "N", "N", "N", "Ta", "Ta", "Ta", "Ta", "Ta", "Ta", "N", "N", "N", "Ta", "Ta", "Ta", "N", "N", "N", "N", "N", "N", "Ta", "Ta", "Ta", "Ta", "Ta", "Ta", "N", "N", "N", "Ta", "Ta", "Ta", "N", "N", "N", "Rh", "Rh", "Rh", "Rh", "Rh", "Rh", "Rh", "Rh", "Rh", "Rh", "Rh", "Rh", "Rh", "Rh", "Rh", "Rh", "Rh", "Rh", "Rh", "Rh", "Rh", "Rh", "Rh", "Rh", "Rh", "Rh", "Rh", "Rh", "Rh", "Rh", "Rh", "Rh", "Rh", "Rh", "Rh", "Rh", "Rh", "Rh", "Rh", "Rh", "Rh", "Rh", "Rh", "Rh", "Rh", "Rh", "Rh", "Rh", "Rh", "Rh", "Rh", "Rh", "Rh", "Rh", "Rh", "Rh"], "positions_angstrom": [[-6.091, 1.719, 5.5], [-12.038, 1.719, 5.5], [-15.72, -2.95, 5.5], [-2.03, 1.857, 6.058], [-7.976, 1.857, 6.058], [-11.659, -2.812, 6.058], [-5.187, 3.248, 6.386], [-8.869, -1.421, 6.386], [-14.816, -1.421, 6.386], [-3.667, 0.445, 6.328], [-9.614, 0.445, 6.328], [-15.56, 0.445, 6.328], [-5.731, 0.069, 6.712], [-11.678, 0.069, 6.712], [-15.36, -4.6, 6.712], [-3.363, 3.021, 7.314], [-7.045, -1.648, 7.314], [-12.992, -1.648, 7.314], [-1.449, 1.048, 7.854], [-7.396, 1.048, 7.854], [-13.342, 1.048, 7.854], [-3.547, 1.164, 8.384], [-9.494, 1.164, 8.384], [-13.176, -3.505, 8.384], [-6.516, 2.621, 8.793], [-10.199, -2.048, 8.793], [-16.145, -2.048, 8.793], [-5.149, -0.227, 8.791], [-11.096, -0.227, 8.791], [-17.042, -0.227, 8.791], [-3.542, 4.046, 9.193], [-7.224, -0.623, 9.193], [-13.171, -0.623, 9.193], [-4.741, 2.336, 9.752], [-8.424, -2.334, 9.752], [-14.37, -2.334, 9.752], [-2.873, 0.37, 10.265], [-8.82, 0.375, 10.28], [-14.765, 0.365, 10.283], [-4.964, 0.473, 10.831], [-10.914, 0.485, 10.848], [-14.589, -4.187, 10.844], [-1.982, 1.925, 11.214], [-7.915, 1.916, 11.23], [-11.618, -2.747, 11.246], [-2.878, 3.748, 11.211], [-6.562, -0.933, 11.219], [-12.509, -0.919, 11.242], [-4.979, 3.361, 11.61], [-8.661, -1.297, 11.631], [-14.605, -1.303, 11.651], [-6.136, 1.632, 12.176], [-12.107, 1.649, 12.19], [-15.783, -3.022, 12.184], [-4.299, -0.311, 12.722], [-10.224, -0.246, 12.772], [-16.182, -0.294, 12.741], [-2.77, 4.427, 13.288], [-6.416, -0.278, 13.286], [-12.377, -0.242, 13.318], [-3.423, 1.313, 13.686], [-9.274, 1.318, 13.763], [-13.021, -3.38, 13.746], [-4.32, 3.09, 13.541], [-7.985, -1.605, 13.591], [-13.938, -1.59, 13.657], [-6.367, 2.708, 14.089], [-10.056, -1.948, 14.072], [-16.103, -1.969, 14.087], [-1.61, 1.027, 14.387], [-7.407, 1.011, 14.421], [-13.418, 1.029, 14.499], [-20.758, 3.241, 15.977], [-19.676, 0.864, 16.359], [-21.072, -1.414, 16.415], [-22.316, 0.885, 15.945], [-23.684, -1.362, 16.072], [-24.841, 0.934, 16.366], [-26.273, -1.357, 16.282], [-29.922, 1.097, 16.165], [-27.404, 0.967, 16.25], [-28.887, -1.232, 16.281], [-30.168, -3.892, 16.305], [-31.36, -1.616, 15.814], [-17.104, 0.781, 15.828], [-18.224, 3.158, 16.513], [-19.648, 4.122, 18.43], [-18.533, 1.747, 18.592], [-19.905, -0.531, 18.581], [-21.08, 1.788, 18.404], [-22.469, -0.551, 18.457], [-23.604, 1.781, 18.54], [-25.017, -0.536, 18.548], [-26.452, -2.893, 18.48], [-26.165, 1.799, 18.482], [-27.581, -0.568, 18.498], [-29.006, -2.847, 18.499], [-30.161, -0.523, 18.512], [-31.567, -2.816, 18.266], [-32.678, -0.478, 18.597], [-16.093, 0.273, 20.702], [-17.226, 2.608, 20.702], [-18.642, 0.273, 20.702], [-19.774, 2.608, 20.702], [-21.19, 0.273, 20.702], [-22.322, 2.608, 20.702], [-23.739, 0.273, 20.702], [-25.155, -2.061, 20.702], [-24.871, 2.608, 20.702], [-26.288, 0.273, 20.702], [-27.704, -2.061, 20.702], [-28.836, 0.273, 20.702], [-30.252, -2.061, 20.702], [-31.384, 0.273, 20.702], [-21.001, 3.386, 22.889], [-19.869, 1.051, 22.889], [-21.285, -1.283, 22.889], [-22.417, 1.051, 22.889], [-23.834, -1.283, 22.889], [-24.966, 1.051, 22.889], [-26.382, -1.283, 22.889], [-30.063, 1.051, 22.889], [-27.514, 1.051, 22.889], [-28.931, -1.283, 22.889], [-30.347, -3.618, 22.889], [-31.479, -1.283, 22.889], [-17.32, 1.051, 22.889], [-18.452, 3.386, 22.889]]}, "notes_on_the_results": {"warnings": ["By PET-MAD's energies of known phases, these two would react, by 0.14 eV an atom. This is their contact before any new phase has grown."]}, "run_times": ["search of a film's placings with PET-MAD (128 atoms): 99 s on 16 vCPUs (AMD EPYC).", "r²SCAN+rVV10 relaxation of a slab, 5 runs (56 to 128 atoms): 46 to 873 s each on 16 vCPUs (AMD EPYC, Intel Xeon)."]}